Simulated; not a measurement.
{"formula": "Pb4Pt2Sb2O13", "space_group": "Imm2", "property": "Mössbauer parameters", "of": {"nucleus": "121Sb"}, "method": {"name": "r²SCAN", "program": "dft", "known_error": "In our tests its isomer shifts missed 16 measured ones by 0.5 mm/s on average, and its quadrupole couplings missed 83 measured ones of various elements, three of them Sb's, by 10% in the median."}, "notes": ["The parameters are for atoms at rest. Velocities are for the γ ray of 37.13 keV. The coupling is eQVzz, for the ground level's tabulated quadrupole moment Q of −543 mb (Stone, IAEA, INDC(NDS)-0833, 2021).", "The isomer shift is against InSb, from the density at the nucleus by a straight line that is fitted to the measured shifts of 16 sites. In our tests that line put InSb itself at +0.47 mm/s, and not at zero. How well it ranks similar crystals hasn't been tested.", "Spin–orbit coupling is left out, which can move the gradients at and beside Pb, Pt and Sb. In our tests it moved some heavy elements' by next to nothing, and Bi's in Bi₂Se₃ by over half.", "The remaining notes are on the crystal's structure and ground state.", "With spin–orbit coupling a gap in r²SCAN is usually too narrow, so it needn't be nearer the real one than the gap without."], "caution": "The crystal's structure or ground state is in some doubt; see the notes after the results.", "values": {"sites": {"Sb": {"isomer_shift_mm_per_s": 7.55, "quadrupole_coupling_mm_per_s": -2.62, "Vzz_1e21_V_per_m2": 5.98, "asymmetry": 0.25, "Vzz_axis": "towards a neighbouring O"}}}, "structure": {"cell": {"a": 7.415, "b": 7.461, "c": 10.4}, "sites": [["Pb", "4c", 0.2531, 0, 0], ["Pb", "4d", 0, 0.254, 0.257], ["Pt", "4c", 0.2517, 0, 0.5009], ["Sb", "4d", 0, 0.2505, 0.7508], ["O", "2a", 0, 0, 0.1266], ["O", "2a", 0, 0, 0.4198], ["O", "2a", 0, 0, 0.8216], ["O", "2b", 0, 0.5, 0.0798], ["O", "2b", 0, 0.5, 0.6822], ["O", "8e", 0.1947, 0.3013, 0.8765], ["O", "8e", 0.1988, 0.2021, 0.6265]], "relaxed_in": "r²SCAN", "starting_structure": "a guess, made by putting other elements into another crystal's structure, and relaxing or resizing it with learned potentials"}, "ground_state": {"method": "r²SCAN", "program": "dft", "energy_above_hull_meV_per_atom": 0, "magnetic_order": "none"}, "notes_on_the_results": {"notes": ["By Löwdin's projections, Sb's valence shell holds 1.02 s and 1.76 p electrons, of which the p orbital along the axis of Vzz holds 0.58 electrons, and the two across it 0.59 each on average. These counts move charge from anions to cations, so they compare only between sites with like neighbours, and to about 0.03 electron. In our tests an imbalance of under 0.2 electron followed the gradient poorly. In a few test crystals an s electron was worth about −19 mm/s of shift, and a p electron +1.", "The remaining notes are on the crystal's structure and ground state.", "In our tests on compounds of Rh, Ir, Pd, Pt or Au with oxygen or a halogen, so narrow a gap in r²SCAN was typically 45 to 65% narrower than HSE06's, which may itself be too wide."]}, "run_times": {"this_property": ["r²SCAN single point with electric field gradients (21 atoms, 5×5×5 k-mesh): 43 s on 4 vCPUs (Intel Xeon).", "r²SCAN single point (21 atoms, 5×5×5 k-mesh): 61 s on 4 vCPUs (Intel Xeon).", "Together these used 6.9 vCPU-minutes."]}}